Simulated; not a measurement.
{"formula": "AgZn2Ga4", "space_group": "P1", "property": "relaxed structure and formation energy", "method": {"name": "r²SCAN", "program": "dft", "known_error": "On alloys and other crystals with few anions or none in our tests, it missed measured formation enthalpies by 0.05 eV per atom and volumes by 1.5% on average. Its competing phases and elements may have used any of our builds. Put on one zero, their energies agreed within 0.13 meV per atom in nine of ten, but about one magnetic run in fifty ended in another state."}, "notes": ["The hull is built from a list of measured and predicted phases of these elements, in the same method. Most of those were relaxed by a learned potential and then loosely by DFT, which in a few left the potential's cell as it was.", "In our tests the cohesive energies of 22 transition metals missed by 0.4 eV per atom on average, and a compound carries its elements' errors in proportion.", "The states at the Fermi level are averaged over about 0.1 eV.", "A label such as Ag1 counts that element's sites, in the structure's order.", "The formation energy is relative to fcc Ag, hcp Zn and α-Ga.", "Our list of phases has no other structure of this formula, so none was compared."], "structure": {"cell": {"a": 5.895, "b": 6.551, "c": 6.971, "alpha": 77.89, "beta": 68.92, "gamma": 89.08}, "sites": [["Ag", "1a", 0, 0, 0], ["Ag", "1a", 0.344, 0.5092, 0.401], ["Zn", "1a", 0.1912, 0.804, 0.6678], ["Zn", "1a", 0.6734, 0.2362, 0.8549], ["Zn", "1a", 0.7126, 0.2819, 0.2036], ["Zn", "1a", 0.7421, 0.8971, 0.7523], ["Ga", "1a", -0.0095, 0.5946, 0.1893], ["Ga", "1a", 0.0546, 0.1484, 0.3888], ["Ga", "1a", 0.1594, 0.403, 0.8477], ["Ga", "1a", 0.3848, 0.9106, 0.1366], ["Ga", "1a", 0.4375, 0.1475, 0.6198], ["Ga", "1a", 0.4851, 0.5559, 0.9806], ["Ga", "1a", 0.6456, 0.8552, 0.3928], ["Ga", "1a", 0.8656, 0.5749, 0.6007]], "relaxed_in": "r²SCAN", "before_relaxation": {"source": "a calculated one from the Alexandria database", "space_group": "P1", "cell": {"a": 6.026, "b": 6.763, "c": 6.958, "alpha": 75.97, "beta": 69.11, "gamma": 89.06}, "sites": [["Ag", "1a", 0, 0, 0], ["Ag", "1a", 0.3868, 0.5237, 0.419], ["Zn", "1a", 0.2051, 0.7865, 0.6949], ["Zn", "1a", 0.6783, 0.2368, 0.8536], ["Zn", "1a", 0.7307, 0.2751, 0.2101], ["Zn", "1a", 0.7588, 0.8946, 0.7578], ["Ga", "1a", 0.0031, 0.5974, 0.1819], ["Ga", "1a", 0.086, 0.1755, 0.4078], ["Ga", "1a", 0.1986, 0.3851, 0.8719], ["Ga", "1a", 0.3771, 0.9163, 0.1543], ["Ga", "1a", 0.4387, 0.1354, 0.6289], ["Ga", "1a", 0.512, 0.5537, 0.9962], ["Ga", "1a", 0.6689, 0.8596, 0.4039], ["Ga", "1a", 0.8956, 0.5749, 0.6]]}}, "values": {"formation_energy_eV_per_atom": 0.083, "energy_above_hull_meV_per_atom": 104, "cohesive_energy_eV_per_atom": 2.37, "band_gap_eV": 0.0, "states_at_fermi_level_per_eV_per_atom": 0.3, "unenhanced_sommerfeld_coefficient_mJ_per_K2_per_mol_of_atoms": 0.7, "density_g_per_cm3": 7.01, "volume_Å3_per_atom": 17.51, "magnetic_order": "none", "dimensions_of_bonding": 3, "is_polar": true, "nearest_neighbours_Å": {"Zn–Zn": 2.46, "Zn–Ga": 2.52, "Ag–Ga": 2.68}, "neighbours": {"Ag1": "6 Ga at 2.68 to 3.18 Å and 4 Zn at 2.75 to 2.86 Å", "Ag2": "8 Ga at 2.69 to 2.97 Å and 2 Zn at 2.73 and 2.87 Å", "Zn1": "1 Zn at 2.59 Å, 5 Ga at 2.59 to 2.96 Å and 2 Ag at 2.76 and 2.87 Å", "Zn2": "2 Zn at 2.46 and 2.60 Å, 6 Ga (4 at 2.52 to 2.69 and 2 at 3.06 to 3.22 Å) and 1 Ag at 2.79 Å", "Zn3": "1 Zn at 2.60 Å, 6 Ga at 2.61 to 2.87 Å and 2 Ag at 2.73 and 2.75 Å", "Zn4": "2 Zn at 2.46 and 2.59 Å, 6 Ga at 2.54 to 2.83 Å and 1 Ag at 2.86 Å", "Ga1": "1 Zn at 2.61 Å, 6 Ga at 2.67 to 3.04 Å and 2 Ag at 2.70 and 2.94 Å", "Ga2": "3 Zn (1 at 2.74, 1 at 2.80 and 1 at 2.96 Å), 4 Ga at 2.81 to 3.21 Å and 2 Ag at 2.97 and 3.18 Å", "Ga3": "4 Zn at 2.64 to 3.22 Å, 2 Ag at 2.68 and 2.84 Å and 4 Ga at 2.68 to 2.92 Å", "Ga4": "2 Zn at 2.69 and 2.77 Å, 4 Ga at 2.71 to 3.01 Å and 2 Ag at 2.77 and 2.84 Å", "Ga5": "4 Zn at 2.59 to 2.72 Å, 3 Ga (1 at 2.68, 1 at 2.73 and 1 at 3.21 Å) and 2 Ag at 2.70 and 2.95 Å", "Ga6": "3 Zn (1 at 2.53, 1 at 2.59 and 1 at 2.77 Å), 1 Ag at 2.69 Å and 4 Ga at 2.70 to 2.79 Å", "Ga7": "3 Zn (1 at 2.65, 1 at 2.80 and 1 at 2.83 Å), 5 Ga at 2.70 to 3.10 Å and 2 Ag at 2.76 and 2.88 Å", "Ga8": "3 Zn (1 at 2.52, 1 at 2.54 and 1 at 2.68 Å), 4 Ga at 2.67 to 2.92 Å and 1 Ag at 2.73 Å"}, "lowest_mixture_of_other_formulas": [{"formula": "Ga", "share_of_atoms": 0.571}, {"formula": "AgZn2", "space_group": "Fd-3m", "share_of_atoms": 0.429, "formation_energy_eV_per_atom": -0.048, "structure_is_by_analogy": true}], "energy_above_that_mixture_meV_per_atom": 104}, "notes_on_the_results": {"notes": ["DFT reaches this structure both by itself and after a learned potential has taken the relaxation's first steps. No distortion of lower symmetry was looked for, except any that an order of spins or orbitals brings, so the crystal may be unstable against one.", "No lower state came from starting with parallel spins.", "Its electrons could fill whole bands, but these overlap the next by at least 1.39 eV."]}, "run_times": {"relaxation_and_ground_state": ["The learned potential PET-MAD, first guess at the structure, which DFT may not use (14 atoms): 16 s on 4 vCPUs (AMD EPYC).", "r²SCAN single point, 5 runs (14 atoms): from 11 s (48 k-points, spin-polarised) to 53 s (392 k-points) on 16 vCPUs, summing to 1.9 min.", "r²SCAN single point (14 atoms, 36 k-points, spin-polarised): 50 s on 4 vCPUs (Intel Xeon).", "r²SCAN relaxation, 3 runs (14 atoms): from 23 s (64 k-points, 5 steps) to 77 s (180 k-points, 13 steps) on 16 vCPUs, summing to 2.9 min.", "r²SCAN single point with band energies (14 atoms, 210 k-points, bands at 499 k-points): 96 s on 16 vCPUs (Intel Xeon).", "Together these used 1.8 vCPU-hours."]}}